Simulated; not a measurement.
{"formula": "RbAsF6", "space_group": "R-3", "property": "Seebeck coefficient against doping and temperature", "of": {"carriers": "electrons"}, "method": {"name": "Boltzmann equation at a constant relaxation time, on r²SCAN's bands with spin–orbit coupling", "program": "The DFT code and BoltzTraP2 26.3.1", "known_error": "In our only tests with gaps over 1 eV in r²SCAN, on three oxides and TiCoSb, whose gaps reach 2.2 eV, it fell short of all 14 measured coefficients, typically by a third."}, "notes": ["BoltzTraP2 interpolated the bands from 83 k-points that symmetry leaves distinct, and misses further points near the edges by about 1 meV.", "Each mass is that of one parabolic band with as many electrons and the same conductivity or Seebeck coefficient.", "The values without an axis are for grains of all orientations side by side.", "While one sign of carrier conducts, the coefficient depends on how the relaxation time changes with energy, and not on its length. The second set of values has scattering in proportion to the density of states, which in doped crystals missed measurements by more, nearly always falling short, and sometimes had the wrong sign.", "The highest power factor is sought among the dopings of 10¹⁷ to 10²¹ per cm³ that give the coefficient the carriers' own sign, and leave the Fermi level within 0.5 eV of the gap.", "Doping only moves the Fermi level in the static crystal's bands, which is crude at 10²¹ per cm³. Phonon drag and polarons are left out, and whether the crystal can be so doped or so heated isn't calculated.", "The remaining notes are on the crystal's structure and ground state.", "The gap of a halide in r²SCAN is typically 25 to 35% too narrow, by our tests."], "structure": {"cell": {"a": 7.459, "c": 7.481}, "sites": [["Rb", "3a", 0, 0, 0], ["As", "3b", 0, 0, 0.5], ["F", "18f", 0.0612, 0.2126, 0.6357]], "relaxed_in": "r²SCAN", "starting_structure": "a calculated one from the Materials Project"}, "values": {"net_doping_per_cm3": [1e+18, 1e+19, 1e+20, 1e+21], "seebeck_coefficient_microvolt_per_K": {"300 K": [-477, -282, -112, -28], "600 K": [-568, -371, -184, -54], "900 K": [-622, -424, -232, -77]}, "seebeck_coefficient_with_scattering_by_density_of_states_microvolt_per_K": {"300 K": [-424, -232, -75, -4], "600 K": [-514, -317, -135, -11], "900 K": [-564, -366, -176, -22]}, "seebeck_coefficient_by_axis_microvolt_per_K": {"a": {"300 K": [-476, -282, -112, -27], "600 K": [-568, -371, -184, -53], "900 K": [-622, -424, -232, -76]}, "c": {"300 K": [-477, -282, -112, -28], "600 K": [-569, -372, -185, -55], "900 K": [-623, -425, -234, -79]}}, "conductivity_over_relaxation_time_1e18_per_ohm_m_s": {"300 K": [0.031, 0.31, 2.9, 22], "600 K": [0.029, 0.29, 2.8, 21], "900 K": [0.026, 0.26, 2.5, 19]}, "conductivity_over_relaxation_time_by_axis_1e18_per_ohm_m_s": {"a": {"300 K": [0.032, 0.31, 3.0, 22], "600 K": [0.029, 0.29, 2.8, 21], "900 K": [0.027, 0.27, 2.6, 19]}, "c": {"300 K": [0.029, 0.29, 2.8, 21], "600 K": [0.027, 0.27, 2.6, 20], "900 K": [0.025, 0.25, 2.4, 19]}}, "fermi_level_above_the_conduction_band_bottom_eV": {"300 K": [-0.08, -0.02, 0.08, 0.35], "600 K": [-0.21, -0.09, 0.05, 0.34], "900 K": [-0.37, -0.19, 0.0, 0.31]}, "conductivity_mass_in_electron_masses": {"300 K": [0.92, 0.92, 0.96, 1.3], "600 K": [0.98, 0.98, 1.0, 1.4], "900 K": [1.1, 1.1, 1.1, 1.5]}, "seebeck_mass_in_electron_masses": {"300 K": [0.88, 0.88, 0.89, 0.92], "600 K": [0.89, 0.89, 0.9, 0.91], "900 K": [0.9, 0.9, 0.91, 0.89]}, "highest_power_factor_over_relaxation_time_1e10_W_per_m_K2_s": {"300 K": 3.8, "600 K": 9.8, "900 K": 16}, "doping_at_that_power_factor_per_cm3": {"300 K": 7e+19, "600 K": 2e+20, "900 K": 3e+20}, "seebeck_coefficient_at_that_power_factor_microvolt_per_K": {"300 K": -136, "600 K": -141, "900 K": -155}, "gap_of_these_bands_eV": 6.65}, "ground_state": {"method": "r²SCAN", "program": "dft", "energy_above_hull_meV_per_atom": 0, "magnetic_order": "none"}, "notes_on_the_results": {"notes": ["The bands have a gap of 6.65 eV, against a gap of 6.65 eV without spin–orbit coupling.", "Within 0.3 eV of their bottom, the conduction bands have minima at Γ (one valley)."]}, "run_times": {"this_property": ["r²SCAN+SOC single point with band energies, 2 runs (8 atoms, 81 k-points): 7 s (bands at 56 k-points) and 8 s (bands at 51 k-points) on 16 vCPUs (AMD EPYC).", "BoltzTraP2, band interpolation and Boltzmann transport (8 atoms, 10 bands, 83 irreducible k-points): 4 s on 4 vCPUs (AMD EPYC).", "BoltzTraP2, band interpolation and search for valleys (8 atoms, 10 bands, 83 irreducible k-points): 2 s on 4 vCPUs (AMD EPYC).", "Together these used 4.4 vCPU-minutes."]}}